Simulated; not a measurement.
{"formula": "Ir5Ga", "space_group": "Cmmm", "property": "Mössbauer parameters", "of": {"nucleus": "193Ir"}, "method": {"name": "r²SCAN", "program": "dft", "known_error": "These runs use's own PAW data, which differ from the ground state's."}, "notes": ["Spin–orbit coupling is left out, which can move the gradients at and beside Ir. In our tests it moved some heavy elements' by next to nothing, and Bi's in Bi₂Se₃ by over half."], "structure": {"cell": {"a": 3.859, "b": 11.616, "c": 3.809}, "sites": [["Ir", "2a", 0, 0, 0], ["Ir", "4i", 0, 0.334, 0], ["Ir", "4j", 0, 0.1714, 0.5], ["Ga", "2c", 0.5, 0, 0.5]], "relaxed_in": "r²SCAN", "starting_structure": "a calculated one from the Alexandria database"}, "values": {"sites": {"Ir1": {"isomer_shift_mm_per_s": -0.4, "quadrupole_splitting_mm_per_s": -1.81, "Vzz_1e21_V_per_m2": -11.7, "asymmetry": 0.06, "Vzz_axis": "along b"}, "Ir2": {"isomer_shift_mm_per_s": -0.13, "quadrupole_splitting_mm_per_s": -1.2, "Vzz_1e21_V_per_m2": -7.78, "asymmetry": 0.15, "Vzz_axis": "along a"}, "Ir3": {"isomer_shift_mm_per_s": 0.0, "quadrupole_splitting_mm_per_s": -1.43, "Vzz_1e21_V_per_m2": -9.19, "asymmetry": 0.23, "Vzz_axis": "along c"}}, "mean_isomer_shift_mm_per_s": -0.13}, "ground_state": {"method": "r²SCAN", "program": "dft", "energy_above_hull_meV_per_atom": 81, "magnetic_order": "none"}, "notes_on_the_results": {"notes": ["The parameters are for atoms at rest. Velocities are for the γ ray of 73 keV. The splitting has the sign of eQVzz, for the ground level's tabulated quadrupole moment Q of +751 mb (Stone, IAEA, INDC(NDS)-0833, 2021). A site's number counts its element's sites in the structure's order.", "By Löwdin's projections in the DFT code, Ir1's d orbitals hold 7.93 electrons, and dxy + dx²−y² − (dxz + dyz)/2 − dz² is +0.10, with z along the axis of Vzz; Ir2's d orbitals hold 7.92 electrons, and dxy + dx²−y² − (dxz + dyz)/2 − dz² is +0.03, with z along the axis of Vzz; Ir3's d orbitals hold 7.85 electrons, and dxy + dx²−y² − (dxz + dyz)/2 − dz² is −0.01, with z along the axis of Vzz. These counts move charge from anions to cations, so they compare only between sites with like neighbours, and to about 0.03 electron. A positive imbalance makes Vzz more positive, but uneven p orbitals, which aren't counted, often outweigh it.", "The isomer shift is against Ir metal, from the density at the nucleus by a straight line that is fitted to the measured shifts of 7 sites. So few sites make the known error itself unsure, and five of them are complex ions, which we calculated in salts of our own choice."]}, "run_times": {"this_property": ["r²SCAN single point with electric field gradients (6 atoms, 4,500 k-points): 2.5 min on 4 vCPUs (Intel Xeon).", "r²SCAN single point with electric field gradients on a coarser k-mesh as a check (6 atoms, 2,112 k-points): 56 s on 4 vCPUs (Intel Xeon).", "r²SCAN single point (6 atoms, 972 k-points): 17 s on 4 vCPUs (AMD EPYC).", "Together these used 15 vCPU-minutes."]}}